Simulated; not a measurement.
{"material": "amorphous SiO₂/largely crystalline HfO₂ with an oxide layer of 75% Ba and 25% V", "family": "dipole layers between amorphous silica and largely crystalline hafnia", "design": {"dopant": "V", "codopant": "Ba", "share": 75}, "added_cations_1e14_per_cm2": {"Ba": 5.44, "V": 1.81}, "method": "Learned potentials made this structure. NEP89 quenched the two films, and PET-MAD relaxed them, and then, with every mass set to 25 u, melted the middle of the stack at 5000 K, held it at 3200 K for 4.5 ps, cooled it to 1400 K in 9 ps and then to 100 K, and relaxed it. r²SCAN at 500 eV (PAW, Γ point, dipole correction) then relaxed it for up to 12 steps, towards 0.12 eV/Å. Atoms tagged 0 stayed where the potentials put them, and those tagged 2 moved as one body. The undoped stacks' and crystalline oxides' values were calculated beforehand in the DFT code, with the same PAW files. A threshold shift is the vacuum step of a blank, which is the same stack with a layer of HfO₂, less this stack's.", "check_against_measurements": "This method missed its check: for six elements, differences between mean shifts were 0.32 V off, where 0.25 was allowed and predicting no change gives 0.44. That supports a large change's direction, and not its size. The other quantities are unchecked. No measured shift was compared for Ba. No measured shift was compared for V.", "limits": "There is no silicon channel, gate metal or fixed charge, and the layer was put at the interface by hand. The potentials have no explicit long-range electrostatics. PET-MAD's energies favour large dipoles more than r²SCAN's do, so it probably exaggerates differences between layers. The slab's free faces can set its gap. The melt's height is fixed by an assumed volume for each oxide, which the added thickness mostly repeats.", "note": "This is one small glass. Its step scatters from glass to glass by 0.6 to 1.2 V, depending on the layer, so only the mean of many is a prediction. A state's shares are as the DFT code divides it among the atoms, and another division would give other shares.", "zero_of_the_shifts": "The blank only adds HfO₂ to HfO₂, which should shift nothing, yet its vacuum step lies 0.26 ± 0.05 V from that of the stack with no layer, for an unknown cause. So the zero of these shifts is unsure by about that much, and those from the blank were mostly more negative than the measured ones.", "threshold_shift_of_all_cells_V": {"mean": -1.229, "standard_error": 0.091, "cells": 128, "mean_from_the_stack_with_no_layer": -0.965}, "r2SCAN": {"vacuum_step_hafnia_less_silica_eV": -1.954, "slab_gap_eV": 3.109, "highest_filled_state_shares": {"Si": 0.04, "O": 0.93, "Hf": 0.0, "Ba": 0.03, "V": 0.0}, "lowest_empty_state_shares": {"Si": 0.0, "O": 0.29, "Hf": 0.02, "Ba": 0.01, "V": 0.68}, "threshold_shift_V": 0.348, "largest_force_left_eV_per_angstrom": 0.118, "dopants": {"Ba": {"effective_coordination_number": 5.19, "oxygen_bond_angstrom": 2.693, "share_of_its_oxygens_on_Si": 0.46, "share_of_its_oxygens_on_Hf": 0.38}, "V": {"effective_coordination_number": 3.65, "oxygen_bond_angstrom": 1.715, "share_of_its_oxygens_on_Si": 0.12, "share_of_its_oxygens_on_Hf": 0.25}}, "Si_O_Si_bridges": 43, "oxygens_on_one_Si": 10, "O_O_bonds": 0}, "structure_from_the_learned_potentials": {"cell_angstrom": [10.5, 10.5, 30.0], "elements": "Si Si O O Si O O Si O Si Si Si O O O O Si Si O O O O Si O O O O O Si O Si O O O O O Si O Si O Si O O O O O O O O O Si O Si Si Si Si O Si O O O O O Si Si O O O O O O Si O Hf O Hf O O O O O O O O O Hf O Hf Hf O O O O O O Hf Hf O Hf Hf O O O O O O Hf Hf O Hf Hf Hf O O Hf O Hf O O Hf O Hf O O Hf Hf O Hf O O O O O O Hf O O O O Hf O Hf O O Ba V O O O Ba O O O O V O Ba Ba O Ba O Ba O", "tags": "0110000100011010001011010101101001010110101110000001011100011110110101012221211111212112122112121111211222211121222122222222121122211122112211111111111111111111111", "positions_angstrom": [[4.136, 7.156, 6.408], [7.859, 8.868, 12.714], [10.054, 2.869, 10.242], [8.192, 3.64, 8.726], [0.783, 10.255, 6.06], [3.46, 0.611, 9.092], [5.888, 6.121, 8.627], [3.939, 6.576, 11.677], [10.328, 5.417, 8.005], [1.398, 2.364, 6.554], [1.23, 7.497, 5.979], [5.606, 7.439, 14.128], [7.814, 7.67, 11.576], [1.045, 3.868, 6.13], [2.522, 2.92, 9.992], [9.166, 0.664, 8.925], [3.33, 0.616, 7.485], [4.938, 7.411, 9.024], [4.397, 8.143, 14.955], [4.761, 0.127, 6.946], [4.388, 2.581, 13.566], [6.71, 6.564, 14.861], [5.347, 4.935, 7.605], [3.227, 1.039, 11.712], [4.253, 4.158, 8.514], [6.347, 8.769, 13.414], [7.31, 9.97, 7.161], [10.255, 6.873, 11.937], [8.958, 6.711, 10.967], [4.71, 5.647, 6.289], [8.591, 3.571, 10.316], [0.608, 2.029, 7.935], [0.932, 1.259, 5.425], [1.038, 0.754, 10.207], [3.703, 7.352, 7.967], [3.796, 5.141, 10.955], [5.804, 9.42, 7.23], [4.92, 2.896, 10.867], [4.732, 5.756, 17.301], [8.168, 1.87, 6.78], [10.435, 1.591, 9.342], [9.794, 10.191, 6.656], [8.993, 8.652, 13.803], [8.13, 10.352, 12.029], [2.463, 7.037, 12.14], [0.265, 6.257, 5.536], [1.03, 7.616, 7.609], [5.348, 8.243, 6.161], [2.071, 10.156, 7.078], [5.714, 8.797, 8.733], [7.937, 3.423, 7.153], [7.763, 2.552, 11.314], [8.584, 0.428, 7.404], [2.562, 1.306, 10.256], [3.868, 3.822, 10.045], [1.176, 6.143, 11.568], [6.418, 3.913, 6.976], [10.377, 4.962, 6.443], [2.784, 7.264, 5.551], [4.557, 7.555, 10.57], [1.246, 4.708, 12.184], [1.303, 6.358, 9.934], [5.828, 0.885, 12.165], [0.256, 6.779, 8.774], [4.581, 1.9, 12.126], [4.904, 6.438, 12.975], [2.973, 2.084, 6.855], [9.406, 7.317, 9.498], [0.846, 8.879, 5.209], [8.547, 5.116, 10.856], [8.918, 4.305, 6.198], [7.415, 1.299, 12.366], [3.568, 0.362, 24.727], [10.188, 7.359, 23.263], [6.054, 2.11, 22.963], [8.712, 5.783, 20.604], [6.052, 5.609, 22.97], [4.674, 7.325, 21.074], [2.536, 9.452, 16.055], [3.573, 6.013, 16.234], [5.752, 6.97, 17.569], [2.162, 7.127, 20.469], [0.802, 9.108, 22.971], [9.938, 9.176, 19.118], [0.8, 5.61, 22.977], [0.69, 7.581, 19.136], [9.503, 3.863, 20.957], [2.275, 2.11, 24.355], [5.951, 0.316, 19.345], [8.816, 3.858, 24.732], [8.777, 2.115, 22.768], [1.462, 7.258, 17.332], [7.214, 9.075, 19.101], [3.53, 2.117, 22.771], [9.998, 7.426, 21.121], [10.187, 3.859, 23.26], [3.23, 2.077, 20.577], [4.724, 9.155, 19.186], [8.522, 1.11, 17.214], [8.678, 1.998, 20.653], [6.052, 9.108, 22.968], [1.995, 9.25, 19.119], [5.514, 4.31, 17.15], [3.528, 9.107, 22.775], [3.566, 3.859, 24.73], [8.774, 5.608, 22.775], [2.274, 5.608, 24.36], [3.339, 9.117, 20.645], [4.663, 0.344, 21.096], [8.58, 9.112, 20.649], [2.274, 9.108, 24.358], [0.812, 0.293, 19.539], [8.816, 0.362, 24.722], [8.815, 7.359, 24.733], [7.523, 9.108, 24.356], [9.819, 6.042, 18.94], [10.191, 0.36, 23.255], [6.375, 3.858, 24.781], [3.525, 5.608, 22.773], [7.525, 2.11, 24.352], [3.565, 7.358, 24.728], [4.94, 0.36, 23.257], [6.377, 0.361, 24.781], [1.125, 3.858, 24.787], [3.309, 5.506, 20.73], [7.523, 5.608, 24.358], [7.41, 0.375, 20.806], [5.745, 3.782, 19.147], [1.128, 0.36, 24.781], [1.125, 7.361, 24.791], [6.375, 7.36, 24.784], [9.676, 1.539, 18.875], [4.654, 2.007, 19.1], [9.961, 0.378, 21.145], [4.937, 3.859, 23.256], [8.777, 9.105, 22.773], [6.579, 0.627, 17.383], [2.189, 3.911, 20.593], [0.803, 2.111, 22.968], [4.938, 7.357, 23.257], [7.484, 7.424, 20.95], [6.032, 7.484, 19.475], [7.251, 2.512, 19.344], [4.782, 3.874, 21.032], [0.434, 10.244, 14.196], [9.896, 3.512, 15.07], [8.828, 2.876, 16.368], [9.525, 10.351, 16.289], [0.451, 4.573, 15.894], [5.152, 0.091, 15.152], [1.521, 7.465, 14.703], [4.147, 5.449, 18.874], [0.414, 2.42, 14.298], [8.984, 4.558, 14.141], [2.566, 7.79, 15.923], [6.936, 5.38, 19.643], [9.305, 6.922, 15.543], [6.51, 4.019, 14.545], [1.95, 1.802, 18.986], [2.491, 4.376, 14.188], [7.582, 1.72, 13.896], [0.64, 3.871, 18.358], [2.149, 0.347, 21.072]]}, "structure_after_r2SCAN": {"cell_angstrom": [10.5, 10.5, 30.0], "elements": "Si Si O O Si O O Si O Si Si Si O O O O Si Si O O O O Si O O O O O Si O Si O O O O O Si O Si O Si O O O O O O O O O Si O Si Si Si Si O Si O O O O O Si Si O O O O O O Si O Hf O Hf O O O O O O O O O Hf O Hf Hf O O O O O O Hf Hf O Hf Hf O O O O O O Hf Hf O Hf Hf Hf O O Hf O Hf O O Hf O Hf O O Hf Hf O Hf O O O O O O Hf O O O O Hf O Hf O O Ba V O O O Ba O O O O V O Ba Ba O Ba O Ba O", "tags": "0110000100011010001011010101101001010110101110000001011100011110110101012221211111212112122112121111211222211121222122222222121122211122112211111111111111111111111", "positions_angstrom": [[4.136, 7.156, 6.408], [7.898, 8.918, 12.595], [10.051, 2.861, 10.253], [8.192, 3.64, 8.726], [0.783, 10.255, 6.06], [3.46, 0.611, 9.092], [5.888, 6.121, 8.627], [3.92, 6.606, 11.636], [10.328, 5.417, 8.005], [1.398, 2.364, 6.554], [1.23, 7.497, 5.979], [5.658, 7.499, 13.998], [7.817, 7.67, 11.523], [1.045, 3.868, 6.13], [2.505, 2.923, 9.978], [9.166, 0.664, 8.925], [3.33, 0.616, 7.485], [4.938, 7.411, 9.024], [4.458, 8.255, 14.788], [4.761, 0.127, 6.946], [4.454, 2.522, 13.568], [6.749, 6.615, 14.736], [5.347, 4.935, 7.605], [3.209, 1.051, 11.707], [4.253, 4.158, 8.514], [6.396, 8.819, 13.294], [7.31, 9.97, 7.161], [10.249, 6.874, 11.931], [8.968, 6.713, 10.938], [4.71, 5.647, 6.289], [8.598, 3.581, 10.302], [0.608, 2.029, 7.935], [0.932, 1.259, 5.425], [1.033, 0.747, 10.203], [3.703, 7.352, 7.967], [3.762, 5.168, 10.926], [5.804, 9.42, 7.23], [4.889, 2.932, 10.885], [5.003, 6.078, 17.08], [8.168, 1.87, 6.78], [10.432, 1.589, 9.337], [9.794, 10.191, 6.656], [9.05, 8.768, 13.673], [8.131, 10.374, 11.854], [2.455, 7.068, 12.114], [0.265, 6.257, 5.536], [1.03, 7.616, 7.609], [5.348, 8.243, 6.161], [2.071, 10.156, 7.078], [5.714, 8.797, 8.733], [7.937, 3.423, 7.153], [7.731, 2.588, 11.285], [8.584, 0.428, 7.404], [2.552, 1.311, 10.243], [3.843, 3.835, 10.035], [1.172, 6.153, 11.571], [6.418, 3.913, 6.976], [10.377, 4.962, 6.443], [2.784, 7.264, 5.551], [4.539, 7.594, 10.555], [1.271, 4.734, 12.22], [1.29, 6.34, 9.936], [5.818, 0.862, 12.046], [0.256, 6.779, 8.774], [4.582, 1.885, 12.102], [4.917, 6.459, 12.909], [2.973, 2.084, 6.855], [9.416, 7.34, 9.484], [0.846, 8.879, 5.209], [8.552, 5.13, 10.822], [8.918, 4.305, 6.198], [7.4, 1.283, 12.264], [3.877, 0.76, 24.5], [10.497, 7.758, 23.036], [6.363, 2.509, 22.736], [9.002, 6.168, 20.381], [6.361, 6.008, 22.744], [4.987, 7.723, 20.847], [2.673, 9.662, 15.865], [3.764, 6.179, 16.082], [5.958, 7.354, 17.332], [2.464, 7.524, 20.291], [1.112, 9.506, 22.744], [10.235, 9.567, 18.902], [1.11, 6.009, 22.75], [0.977, 7.962, 18.962], [9.82, 4.259, 20.734], [2.584, 2.509, 24.128], [6.254, 0.712, 19.153], [9.126, 4.257, 24.505], [9.086, 2.514, 22.541], [1.773, 7.444, 17.234], [7.515, 9.453, 18.871], [3.839, 2.516, 22.544], [10.299, 7.814, 20.898], [10.497, 4.258, 23.033], [3.523, 2.475, 20.354], [5.021, 9.555, 18.965], [8.794, 1.39, 16.999], [9.01, 2.393, 20.412], [6.362, 9.507, 22.741], [2.288, 9.621, 18.897], [5.829, 4.653, 16.966], [3.838, 9.506, 22.548], [3.875, 4.258, 24.503], [9.084, 6.007, 22.548], [2.583, 6.007, 24.133], [3.636, 9.501, 20.416], [4.968, 0.736, 20.884], [8.879, 9.501, 20.421], [2.583, 9.507, 24.132], [1.124, 0.688, 19.296], [9.126, 0.761, 24.495], [9.124, 7.758, 24.506], [7.832, 9.507, 24.129], [10.084, 6.43, 18.723], [10.5, 0.759, 23.028], [6.684, 4.257, 24.554], [3.834, 6.007, 22.546], [7.834, 2.509, 24.125], [3.874, 7.757, 24.501], [5.25, 0.759, 23.03], [6.687, 0.76, 24.554], [1.434, 4.257, 24.56], [3.612, 5.899, 20.514], [7.832, 6.007, 24.131], [7.737, 0.763, 20.579], [6.051, 4.17, 18.952], [1.437, 0.759, 24.554], [1.434, 7.76, 24.564], [6.684, 7.759, 24.557], [9.978, 1.922, 18.622], [4.955, 2.404, 18.905], [10.288, 0.781, 20.916], [5.246, 4.258, 23.029], [9.086, 9.504, 22.546], [6.84, 0.98, 17.198], [2.49, 4.31, 20.37], [1.112, 2.51, 22.741], [5.247, 7.756, 23.03], [7.781, 7.816, 20.724], [6.325, 7.864, 19.242], [7.551, 2.907, 19.164], [5.086, 4.281, 20.833], [0.582, 10.355, 13.962], [10.067, 3.688, 14.785], [8.962, 3.131, 16.078], [9.782, 10.62, 16.089], [0.588, 4.803, 15.601], [5.363, 0.199, 15.075], [1.592, 7.666, 14.607], [4.472, 5.815, 18.68], [0.577, 2.511, 14.144], [9.081, 4.634, 13.821], [2.725, 8.0, 15.746], [7.241, 5.782, 19.408], [9.376, 7.004, 15.351], [6.664, 4.052, 14.385], [2.254, 2.207, 18.75], [2.729, 4.493, 14.096], [7.558, 1.64, 13.811], [0.963, 4.303, 18.096], [2.456, 0.74, 20.833]]}, "run_times": ["melt and quench of 2 cells with the learned potential PET-MAD, 64 runs (163 atoms): 2,195 to 5,053 s each on 4 vCPUs (AMD EPYC, Intel Xeon).", "r²SCAN relaxation, 128 runs (163 atoms): 127 to 901 s each on 16 vCPUs (AMD EPYC, Intel Xeon).", "HSE06 single point, 4 runs (163 atoms): 440 to 866 s each on 16 vCPUs (AMD EPYC, Intel Xeon)."]}